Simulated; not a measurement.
{"formula": "Cs3NaCu2Cl6", "space_group": "P-3m1", "property": "band gap", "method": {"name": "HSE06, without phonons or spin–orbit coupling, but for the values that name the coupling", "program": "dft", "known_error": "In our tests on 80 compounds of Cu or Ag, HSE06 missed the measured gap by 0.35 eV on average, and was usually too narrow."}, "notes": ["The remaining notes are on the crystal's structure and ground state.", "r²SCAN binds monovalent Cu in halides too weakly against divalent Cu and the metal, by 0.3 to 0.5 eV for each Cu atom in our tests against measurement. So it makes the real CuCl, CuBr and CuI unstable, and halides with less Cu too stable."], "structure": {"cell": {"a": 7.473, "c": 8.772}, "sites": [["Cs", "1a", 0, 0, 0], ["Cs", "2d", "1/3", "2/3", 0.336], ["Na", "1b", 0, 0, 0.5], ["Cu", "2d", "1/3", "2/3", 0.7151], ["Cl", "6i", 0.1638, 0.8362, 0.6993]], "relaxed_in": "r²SCAN+rVV10", "starting_structure": "a calculated one from the Alexandria database"}, "values": {"band_gap_eV": 3.65, "gap_type": "direct", "valence_top_at": "Γ", "conduction_bottom_at": "Γ", "least_direct_gap_eV": 3.65, "band_gap_with_spin_orbit_eV": 3.58}, "ground_state": {"method": "r²SCAN+rVV10", "program": "dft", "energy_above_hull_meV_per_atom": 96, "band_gap_eV": 2.29, "magnetic_order": "none"}, "notes_on_the_results": {"notes": ["The valence bands are as high at A, to within 0.01 eV.", "The gap with spin–orbit coupling is HSE06's, less the 0.07 eV that the coupling takes from the gap in r²SCAN on this structure."]}, "run_times": {"this_property": ["HSE06 single point with band energies (12 atoms, 3×3×3 k-mesh, bands at 4 k-points): 17 s on 16 vCPUs (AMD EPYC).", "r²SCAN single point, 2 runs (12 atoms): 9 s (3×3×3 k-mesh) and 19 s (5×5×5 k-mesh) on 4 vCPUs (Intel Xeon).", "r²SCAN single point with band energies, 2 runs (12 atoms, 3×3×3 k-mesh): 12 s (bands at 6 k-points) and 23 s (bands at 25 k-points) on 4 vCPUs (Intel Xeon).", "r²SCAN+SOC single point with band energies (12 atoms, 3×3×3 k-mesh, with a search for the band edges over many further k-points): 11 s on 16 vCPUs (Intel Xeon).", "Together these used 12 vCPU-minutes.", "Of these, the runs added for a study of the band edges with spin–orbit coupling (methods run: r²SCAN, r²SCAN+SOC) used 7.1 vCPU-minutes.", "A calculation may also rest on runs that weren't added for it."]}}